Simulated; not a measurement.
{"material": "amorphous Al₀.₇Mg₀.₃O₁.₃₅ on GaN", "family": "amorphous insulators on GaN and silicon carbide", "design": {"channel": "GaN", "host": "Al", "guest": "Mg", "share": 0.3, "nitrogen": 0}, "what": "one cell of amorphous Al₀.₇Mg₀.₃O₁.₃₅", "formula": "Al38Mg16O73", "method": "Quenched from the melt with the learned potential PET-MAD, which also gave the vibrations, and relaxed with its cell in r²SCAN (our DFT code). The gap with vibrations is from one snapshot, so its difference from the gap at rest is noisy. A gap is at Γ. It passes over one filled level for every 20 anions, and up to as many empty ones that are spread over fewer than ten atoms. Our DFT code is version 0.2.0, and VASP is version 6.6.1, in our patched build r10. PET-MAD gives forces in two ways, as the gradient of its energy and by a quicker direct prediction, which needn't agree with it. This cell was quenched with the gradient, and the glasses in the method's own check against measurements with the direct forces. The optical permittivity is from r²SCAN in VASP.", "check_against_measurements": {"summary": "Barriers for holes were compared with 18 photoemission values from three groups, mostly of simple oxides on GaN. A change of insulator within one group's values was 0.63 eV off, against 1.03 eV for predicting no change, but among the metal oxides alone it was hardly better than predicting no change. Barriers for electrons failed the same check (1.6 eV off, no better than no change), and oxynitrides, the interface's own dipole and the other properties are unchecked.", "properties": {"barrier for holes": {"bar": "missed, with an error in a change of 0.63 eV, where 0.5 was allowed and predicting no change gives 1.03", "least_change_taken_as_resolved": "0.65 eV"}}, "failed": {"barrier for electrons": "an error in a change of 1.63 eV, against a bar of 0.50 and 1.60 for predicting no change"}}, "known_limit": "Against 12 measured cases on GaN and SiC, ten of this method's conduction edges were within about 0.8 eV, as often high as low. MgO's was about 3 eV too low, and that of an oxide of Al and Ti 1.5 eV too high. So a change in the barrier for electrons between insulators was no better than predicting none.", "caveats": ["By our own rule, a cell is partly crystallised if its cations' strongest Bragg peak is over half a perfect crystal's. Glassy ones have 0.15 to 0.4 of it, and some lie between.", "The hybrid's gaps of these glasses can miss those of real films by about 2 eV either way. Silica's is 9.9 eV against a measured 8.9 (Afanas'ev and Stesmans, 2000), and MgO's barriers on GaN are 2.3 eV for holes and 0.1 for electrons, against a measured 1.2 and 2.8 (Supardan and colleagues, 2019)."], "quench_ps": 14.1, "partly_crystallised": false, "density_g_cm3": 2.921, "optical_permittivity_zz": 2.696, "gap_ev": {"r2scan": 4.053, "hse06": 5.109, "dielectric_dependent_pbe0": 7.038, "dielectric_dependent_pbe0_with_vibrations": 6.718}, "cations": {"Al": {"anions_around": 4.342, "median_bond_angstrom": 1.786}, "Mg": {"anions_around": 4.812, "median_bond_angstrom": 2.04}}, "largest_force_left_ev_angstrom": 0.024, "structure_from_learned_potential": {"lattice_angstrom": [[11.386, 0.0, 0.0], [0.0, 11.386, 0.0], [0.0, 0.0, 11.386]], "sites_fractional": [["Al", 0.7308, 0.926, 0.333], ["Mg", 0.3936, 0.2808, 0.6645], ["Al", 0.8446, 0.8936, 0.5451], ["O", 0.4469, 0.0115, 0.395], ["O", 0.7693, 0.5818, 0.3226], ["O", 0.431, 0.5413, 0.8419], ["Al", 0.7877, 0.2082, 0.4876], ["O", 0.2197, 0.8973, 0.6743], ["O", 0.1474, 0.4335, 0.3736], ["O", 0.1199, 0.8257, 0.1741], ["Mg", 0.8833, 0.397, 0.6256], ["Al", 0.7566, 0.9461, 0.8096], ["O", 0.3867, 0.9843, 0.8559], ["O", 0.2316, 0.6325, 0.2198], ["Al", 0.2656, 0.2491, 0.172], ["Al", 0.5652, 0.4731, 0.8008], ["Al", 0.3225, 0.5266, 0.1485], ["O", 0.0245, 0.6442, 0.3465], ["Mg", 0.1392, 0.3147, 0.7702], ["O", 0.7015, 0.6102, 0.0237], ["Mg", 0.584, 0.3828, 0.5328], ["Al", 0.1554, 0.5898, 0.4163], ["O", 0.4976, 0.9992, 0.1009], ["Al", 0.1527, 0.8063, 0.7817], ["O", 0.8916, 0.1965, 0.0806], ["O", 0.5763, 0.4043, 0.9417], ["O", 0.8227, 0.8182, 0.3892], ["O", 0.2805, 0.7216, 0.8275], ["Mg", 0.1103, 0.0074, 0.198], ["O", 0.6551, 0.0571, 0.7401], ["O", 0.177, 0.983, 0.4139], ["Al", 0.3833, 0.6696, 0.4715], ["O", 0.0617, 0.5272, 0.1256], ["Mg", 0.6048, 0.587, 0.3876], ["O", 0.0993, 0.6856, 0.6947], ["Al", 0.0035, 0.5651, 0.7445], ["O", 0.6386, 0.2109, 0.5426], ["O", 0.4893, 0.2329, 0.2592], ["O", 0.114, 0.2886, 0.1716], ["O", 0.6582, 0.5954, 0.7838], ["O", 0.6566, 0.9543, 0.4699], ["Al", 0.6024, 0.2521, 0.9435], ["Al", 0.0218, 0.0367, 0.4509], ["O", 0.9939, 0.8877, 0.5071], ["O", 0.9063, 0.4169, 0.2433], ["Mg", 0.6665, 0.9764, 0.1018], ["Al", 0.5955, 0.5037, 0.0603], ["Al", 0.7839, 0.4181, 0.3398], ["O", 0.3504, 0.2005, 0.0465], ["Al", 0.4937, 0.8775, 0.3277], ["Al", 0.097, 0.4971, 0.9739], ["Mg", 0.4393, 0.3892, 0.3394], ["O", 0.7633, 0.2327, 0.3055], ["O", 0.0992, 0.0852, 0.043], ["Mg", 0.932, 0.1016, 0.679], ["Mg", 0.1541, 0.8448, 0.52], ["O", 0.0785, 0.3439, 0.9464], ["O", 0.6827, 0.4204, 0.1548], ["Al", 0.6835, 0.2143, 0.7093], ["O", 0.2031, 0.4956, 0.7897], ["O", 0.6172, 0.2008, 0.0881], ["Al", 0.6337, 0.288, 0.2295], ["Al", 0.0838, 0.036, 0.8977], ["O", 0.0135, 0.4145, 0.7196], ["O", 0.8553, 0.948, 0.6937], ["O", 0.8555, 0.0651, 0.4765], ["Al", 0.5969, 0.8399, 0.5565], ["Al", 0.8674, 0.1396, 0.2312], ["O", 0.323, 0.3881, 0.2113], ["Al", 0.0578, 0.4153, 0.2433], ["Al", 0.4719, 0.1434, 0.1327], ["O", 0.9561, 0.1159, 0.8553], ["O", 0.756, 0.0119, 0.954], ["O", 0.2215, 0.2776, 0.6196], ["O", 0.7742, 0.7997, 0.8735], ["Mg", 0.5337, 0.0805, 0.518], ["O", 0.3741, 0.6736, 0.6259], ["Mg", 0.222, 0.0871, 0.647], ["O", 0.3288, 0.3027, 0.8315], ["Al", 0.3912, 0.668, 0.9415], ["Al", 0.2451, 0.6089, 0.69], ["O", 0.4578, 0.57, 0.0837], ["Mg", 0.9329, 0.7612, 0.9471], ["Mg", 0.8225, 0.5432, 0.1387], ["O", 0.5146, 0.9009, 0.6676], ["O", 0.5083, 0.7691, 0.4458], ["Al", 0.8319, 0.1458, 0.9429], ["O", 0.5018, 0.1646, 0.8684], ["Al", 0.239, 0.3829, 0.5119], ["Al", 0.3166, 0.4451, 0.8769], ["O", 0.6371, 0.5467, 0.5518], ["Al", 0.3414, 0.1526, 0.8927], ["O", 0.4318, 0.5654, 0.3679], ["Al", 0.0656, 0.6754, 0.1929], ["O", 0.333, 0.7697, 0.0456], ["O", 0.9985, 0.0917, 0.2978], ["O", 0.2387, 0.7194, 0.4373], ["O", 0.0656, 0.1079, 0.5812], ["Al", 0.4981, 0.0376, 0.7581], ["O", 0.2679, 0.1083, 0.2353], ["O", 0.0618, 0.8792, 0.8837], ["Al", 0.7291, 0.6247, 0.6443], ["O", 0.782, 0.0142, 0.2191], ["O", 0.826, 0.2325, 0.6508], ["O", 0.3499, 0.8687, 0.2695], ["O", 0.7286, 0.7745, 0.6011], ["Al", 0.0422, 0.2313, 0.0457], ["O", 0.8703, 0.5739, 0.6629], ["O", 0.1964, 0.1177, 0.8261], ["O", 0.6199, 0.8613, 0.2453], ["Al", 0.8758, 0.6948, 0.3191], ["O", 0.0027, 0.6027, 0.9018], ["O", 0.3976, 0.3606, 0.5033], ["Al", 0.6628, 0.6983, 0.9028], ["O", 0.9104, 0.701, 0.1601], ["Mg", 0.4335, 0.8946, 0.9903], ["O", 0.4153, 0.1131, 0.6462], ["O", 0.2066, 0.5286, 0.5548], ["Al", 0.2674, 0.7796, 0.1801], ["O", 0.7349, 0.2403, 0.8661], ["O", 0.5738, 0.3478, 0.7089], ["Mg", 0.3762, 0.8249, 0.7213], ["Al", 0.3058, 0.0074, 0.3413], ["O", 0.5208, 0.759, 0.9149], ["O", 0.2566, 0.5114, 0.0043], ["O", 0.6194, 0.3995, 0.3599], ["O", 0.8334, 0.3603, 0.4721]]}, "structure_after_r2scan": {"lattice_angstrom": [[11.676, 0.241, -0.09], [0.241, 11.043, 0.111], [-0.09, 0.111, 11.393]], "sites_fractional": [["Al", 0.7241, 0.9222, 0.3371], ["Mg", 0.3912, 0.2828, 0.6673], ["Al", 0.8518, 0.8903, 0.5559], ["O", 0.4242, 0.0065, 0.4092], ["O", 0.7728, 0.5814, 0.3339], ["O", 0.4235, 0.5378, 0.8446], ["Al", 0.7868, 0.2072, 0.4946], ["O", 0.2344, 0.8987, 0.6677], ["O", 0.1529, 0.4249, 0.3635], ["O", 0.1229, 0.8242, 0.1784], ["Mg", 0.8764, 0.4036, 0.6237], ["Al", 0.7484, 0.9483, 0.8105], ["O", 0.3895, 0.9881, 0.8583], ["O", 0.245, 0.6162, 0.2341], ["Al", 0.2594, 0.2417, 0.1685], ["Al", 0.5587, 0.4775, 0.8016], ["Al", 0.3197, 0.5145, 0.1407], ["O", 0.0331, 0.6465, 0.3472], ["Mg", 0.1395, 0.3093, 0.7635], ["O", 0.6894, 0.6179, 0.0308], ["Mg", 0.5825, 0.3921, 0.5337], ["Al", 0.1786, 0.591, 0.3903], ["O", 0.5119, 0.9941, 0.1018], ["Al", 0.168, 0.8109, 0.7758], ["O", 0.8905, 0.1947, 0.0813], ["O", 0.5855, 0.4094, 0.9413], ["O", 0.8224, 0.8201, 0.4058], ["O", 0.2852, 0.7241, 0.833], ["Mg", 0.1049, 0.009, 0.2062], ["O", 0.6544, 0.0565, 0.7371], ["O", 0.1642, 0.9714, 0.4097], ["Al", 0.3918, 0.673, 0.4758], ["O", 0.0585, 0.5448, 0.1252], ["Mg", 0.613, 0.595, 0.3946], ["O", 0.1116, 0.6944, 0.68], ["Al", 0.0222, 0.5631, 0.732], ["O", 0.6401, 0.217, 0.5428], ["O", 0.5061, 0.2116, 0.2779], ["O", 0.1131, 0.2956, 0.1623], ["O", 0.6509, 0.5982, 0.7831], ["O", 0.6335, 0.97, 0.453], ["Al", 0.6019, 0.2511, 0.9421], ["Al", 0.0189, 0.0299, 0.4573], ["O", 0.9966, 0.8787, 0.521], ["O", 0.9069, 0.4217, 0.2386], ["Mg", 0.6752, 0.9506, 0.1012], ["Al", 0.5947, 0.5032, 0.0639], ["Al", 0.7873, 0.4125, 0.3356], ["O", 0.3521, 0.1874, 0.053], ["Al", 0.4957, 0.8829, 0.3349], ["Al", 0.0878, 0.5067, 0.9765], ["Mg", 0.4447, 0.3877, 0.3394], ["O", 0.7667, 0.2321, 0.3065], ["O", 0.099, 0.0856, 0.045], ["Mg", 0.9333, 0.0993, 0.6839], ["Mg", 0.1547, 0.8337, 0.5256], ["O", 0.0645, 0.3536, 0.9417], ["O", 0.6846, 0.424, 0.1641], ["Al", 0.6792, 0.2166, 0.7075], ["O", 0.2014, 0.4966, 0.7727], ["O", 0.6099, 0.213, 0.0915], ["Al", 0.6352, 0.2868, 0.2364], ["Al", 0.0876, 0.0406, 0.8981], ["O", 0.0188, 0.4125, 0.6946], ["O", 0.8674, 0.9329, 0.7155], ["O", 0.851, 0.0556, 0.4966], ["Al", 0.5944, 0.8598, 0.558], ["Al", 0.8619, 0.1338, 0.2292], ["O", 0.3326, 0.3728, 0.2082], ["Al", 0.0543, 0.421, 0.2406], ["Al", 0.4819, 0.1414, 0.1376], ["O", 0.9576, 0.1233, 0.8594], ["O", 0.7611, 0.0081, 0.9562], ["O", 0.2245, 0.2716, 0.6152], ["O", 0.759, 0.7964, 0.8631], ["Mg", 0.5092, 0.1278, 0.4819], ["O", 0.3789, 0.6657, 0.6291], ["Mg", 0.2233, 0.0855, 0.6452], ["O", 0.3239, 0.3013, 0.8326], ["Al", 0.3898, 0.6673, 0.9459], ["Al", 0.2483, 0.6039, 0.6699], ["O", 0.4514, 0.5583, 0.081], ["Mg", 0.9295, 0.7802, 0.8365], ["Mg", 0.81, 0.5615, 0.1486], ["O", 0.5209, 0.8916, 0.6836], ["O", 0.5123, 0.7713, 0.4567], ["Al", 0.8333, 0.1439, 0.9438], ["O", 0.5029, 0.166, 0.8686], ["Al", 0.2393, 0.3713, 0.4987], ["Al", 0.3072, 0.4485, 0.8721], ["O", 0.6605, 0.5448, 0.5568], ["Al", 0.3444, 0.1487, 0.8951], ["O", 0.4466, 0.5611, 0.3848], ["Al", 0.0424, 0.6929, 0.1909], ["O", 0.3298, 0.7658, 0.0531], ["O", 0.9868, 0.0857, 0.3047], ["O", 0.2505, 0.7238, 0.4335], ["O", 0.0631, 0.1046, 0.585], ["Al", 0.4995, 0.0372, 0.7552], ["O", 0.2522, 0.1053, 0.2434], ["O", 0.0688, 0.8859, 0.8638], ["Al", 0.7323, 0.6359, 0.653], ["O", 0.7755, 0.0094, 0.2214], ["O", 0.8204, 0.2348, 0.6567], ["O", 0.3554, 0.8639, 0.2678], ["O", 0.727, 0.7911, 0.6047], ["Al", 0.0352, 0.2359, 0.0423], ["O", 0.8775, 0.5998, 0.677], ["O", 0.1962, 0.1215, 0.8278], ["O", 0.6198, 0.847, 0.2544], ["Al", 0.8785, 0.6918, 0.3381], ["O", 0.0125, 0.6139, 0.8825], ["O", 0.3972, 0.3381, 0.4943], ["Al", 0.6535, 0.7, 0.9026], ["O", 0.8928, 0.7143, 0.1828], ["Mg", 0.4285, 0.895, 0.0007], ["O", 0.4215, 0.1149, 0.6413], ["O", 0.2208, 0.5249, 0.5365], ["Al", 0.2681, 0.7699, 0.1893], ["O", 0.7305, 0.2372, 0.8658], ["O", 0.5651, 0.3522, 0.708], ["Mg", 0.3861, 0.8173, 0.7283], ["Al", 0.293, 0.9943, 0.3453], ["O", 0.5122, 0.7581, 0.9176], ["O", 0.2455, 0.5058, 0.0016], ["O", 0.621, 0.3982, 0.3627], ["O", 0.8418, 0.3545, 0.4691]]}, "run_times": ["r²SCAN and HSE06 on the channel's crystal in our DFT code (4 atoms): 11 s on 16 vCPUs (Intel Xeon).", "melt and quench of the insulator on the channel with PET-MAD, 10 runs (311 atoms): 880 to 2,045 s each on 16 vCPUs (AMD EPYC, Intel Xeon).", "r²SCAN relaxation of the stack in our DFT code, 10 runs (401 atoms): 300 to 602 s each on 16 vCPUs (AMD EPYC, Intel Xeon).", "melt, quench and vibrations of the glass with PET-MAD, on its energy's gradient, 6 runs (127 atoms): 3,859 to 5,765 s each on 4 vCPUs (AMD EPYC).", "r²SCAN relaxation of the glass in our DFT code, 6 runs (127 atoms): 131 to 364 s each on 16 vCPUs (AMD EPYC, Intel Xeon).", "levels of the glass in our DFT code, once with HSE06 and twice with dielectric-dependent PBE0, 6 runs (127 atoms): 166 to 451 s each on 16 vCPUs (AMD EPYC, Intel Xeon)."]}